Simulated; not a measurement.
{"material": "P6₃/mmc Nb₄AlC₃(0001) on I4₁/amd YSi₂(001)", "family": "joints between two conductors", "design": {"substrate": "YSi2", "film": "Nb4AlC3", "fit": 1}, "method": "One abrupt interface between two stoichiometric slabs in vacuum, at 0 K, with the film strained to the substrate. Indices are on the axes of each space group's standard setting. Each crystal was relaxed beforehand in r²SCAN+rVV10 in VASP. The learned potential PET-MAD ranked its faces and endings, and with D3 chose the arrangement, and but for magnetic metals and some other magnets set the film's thinning and inner displacements and each slab's far face, which DFT holds as they are. r²SCAN+rVV10 in our DFT code (PAW, 480 eV, dipole correction) relaxed up to 6 Å on each side of the interface, and the same atoms of each slab alone, for up to three pairs of endings. The values are those of the pair with the highest work of separation less the cost of its two cuts, which is the potential's less what the bare slabs gain in DFT.", "check_against_measurements": {"summary": "The works were compared with published values for 30 pairs. The 6 pairs of solid elements, whose values rest on estimated surface energies, were 0.27 J/m² off (root mean square), but the 24 of a metal on a carbide, nitride or boride, mostly measured as liquid drops and then raised by 28% (the median by which the solid metals' calculated surface energies exceed their liquids' measured surface tensions), were 1.3 J/m² too high on average, and their differences hardly beat predicting none (1.15 against 1.26 J/m²). The work functions of 41 faces, nearly all of elements, were 0.31 eV off, and 0.11 eV too low on average. Works between other compounds, and the distance, are unchecked. About a fifth of the library was added after this comparison: most of its magnets, ordered alloys and semimetals, every crystal of over 24 atoms, and those with Pr, Nd or a noble gas.", "properties": {"work of separation": {"bar": "missed, with an error in a change of 1.18 J/m², against a bar of 0.45 and 1.44 for predicting no change", "least_change_taken_as_resolved": "1.45 J/m²"}, "contact potential": {"bar": "missed, with an error in a change of 0.41 eV, against a bar of 0.30 and 0.82 for predicting no change", "least_change_taken_as_resolved": "0.45 eV"}}}, "warnings": ["Nothing tests how far the two crystals would react in time, or whether this interface could be grown. Other faces, endings or oxygen contents can give very different values."], "substrate": {"formula": "YSi2", "space_group": "I4_1/amd", "lattice_lengths_A": [3.953, 3.953, 14.593], "face": "(001)", "cells_in_the_ending": 1, "outer_planes_before_relaxing": "Si, Y at 1.2 Å, Si at 2.4 Å", "on_the_relaxed_bare_face": "each element's outermost atom lies at a depth of 0.0 Å for Si and 1.1 Å for Y", "bare_work_function_eV": 4.55}, "film": {"formula": "Nb4AlC3", "space_group": "P6_3/mmc", "lattice_lengths_A": [3.135, 3.135, 24.262], "face": "(0001)", "cells_in_the_ending": 1, "outer_planes_before_relaxing": "Nb, C at 1.2 Å, Nb at 2.5 Å", "on_the_relaxed_bare_face": "each element's outermost atom lies at a depth of 0.0 Å for Nb, 1.1 Å for C and 9.7 Å for Al", "note": "The lattice lengths are the unstrained crystal's, and the bare levels the strained film's.", "bare_work_function_eV": 4.56}, "fit": "9 cells of Nb₄AlC₃(0001) on 5 of YSi₂(001), with [1-100] along [1-10], in 78.1 Å² and 132 atoms; the film is strained by +2.9% and −0.9% in the plane and −0.6% along its normal", "values": {"work_of_separation_J_per_m2": 3.92, "shortest_distance_across_A": 2.51, "contact_potential_eV": 0.01}, "standard_errors": {}, "definitions": {"work_of_separation_J_per_m2": "The energy to part the interface into two relaxed slabs, with the film still strained.", "shortest_distance_across_A": "The shortest distance between an atom of the substrate and one of the film.", "contact_potential_eV": "The film's work function less the substrate's, on the bare faces that join."}, "search": ["the learned potential PET-MAD, with D3's dispersion, relaxed 32 placings of 2 pairs of endings, and has a work of separation of 4.19 J/m² for this one", "YSi₂ ends, before relaxing and in one cell of its face, in Si, Y at 1.2 Å, Si at 2.4 Å", "Nb₄AlC₃ ends, before relaxing and in one cell of its face, in Nb, C at 1.2 Å, Nb at 2.5 Å"], "other_endings": [], "bonding": "shortest distance across 2.51 Å (Nb–Si, the film's atom first); contacts within 1.17 times their covalent radii and 0.7 Å of both atoms' shortest: Nb–Si 19.2 per nm² at 2.51–3.07 Å", "structure": {"cell_A": [[3.953, 3.953, 0.0], [-11.858, 7.905, 0.0], [0.0, 0.0, 38.4]], "symbols": "Si Y Si Si Y Si Si Y Si Si Y Si Si Y Si Si Y Si Si Y Si Si Y Si Si Y Si Si Y Si Si Y Si Si Y Si Si Y Si Si Y Si Si Y Si Si Y Si Si Y Si Si Y Si Si Y Si Si Y Si Al Nb C Nb C Nb C Nb Al Nb C Nb C Nb C Nb Al Nb C Nb C Nb C Nb Al Nb C Nb C Nb C Nb Al Nb C Nb C Nb C Nb Al Nb C Nb C Nb C Nb Al Nb C Nb C Nb C Nb Al Nb C Nb C Nb C Nb Al Nb C Nb C Nb C Nb", "substrate_atoms": 60, "positions_from_the_learned_potential_A": [[-5.93, 7.9, 6.89], [-7.9, 9.88, 7.98], [-5.93, 7.9, 9.18], [-5.93, 9.88, 10.42], [-7.91, 7.9, 11.62], [-5.93, 9.88, 12.73], [-7.91, 9.88, 13.99], [-5.92, 7.91, 15.13], [-7.92, 9.88, 16.32], [-7.9, 7.91, 17.52], [-5.94, 9.93, 18.67], [-7.72, 7.9, 19.83], [-1.97, 3.95, 6.89], [-3.95, 5.93, 7.98], [-1.97, 3.95, 9.18], [-1.97, 5.93, 10.42], [-3.95, 3.95, 11.62], [-1.98, 5.93, 12.73], [-3.95, 5.93, 13.99], [-1.98, 3.95, 15.13], [-3.94, 5.93, 16.32], [-3.96, 3.94, 17.52], [-2.01, 5.92, 18.73], [-4.09, 3.9, 19.83], [-1.97, 7.9, 6.89], [-7.9, 5.93, 7.98], [-1.97, 7.9, 9.18], [-5.93, 5.93, 10.42], [-3.95, 7.9, 11.62], [-5.93, 5.93, 12.73], [-7.91, 5.93, 13.99], [-5.93, 3.96, 15.13], [-7.9, 5.94, 16.31], [-3.95, 7.92, 17.52], [-5.9, 5.93, 18.66], [-3.97, 8.08, 19.82], [-9.88, 7.9, 6.89], [0.0, 1.97, 7.98], [-9.88, 7.9, 9.18], [-9.88, 9.88, 10.42], [-7.91, 11.86, 11.62], [1.98, 1.98, 12.73], [0.0, 1.98, 13.99], [-9.89, 7.91, 15.13], [-0.0, 1.97, 16.33], [3.91, 3.95, 17.53], [-9.9, 9.85, 18.72], [-7.99, 11.75, 19.83], [1.98, 3.95, 6.89], [0.0, 5.93, 7.98], [1.98, 3.95, 9.18], [-1.97, 1.97, 10.42], [-0.0, 3.95, 11.62], [-1.98, 1.98, 12.73], [0.0, 5.93, 13.99], [1.97, 3.95, 15.13], [-0.01, 5.92, 16.33], [-0.01, 3.95, 17.53], [-1.99, 1.98, 18.69], [0.1, 4.05, 19.84], [-5.79, 9.15, 31.51], [-5.37, 7.38, 29.32], [-4.06, 8.69, 28.15], [-5.82, 9.13, 26.86], [-5.39, 7.36, 25.54], [-4.09, 8.65, 24.2], [-5.88, 9.1, 22.89], [-5.49, 7.39, 21.71], [-7.99, 11.35, 31.51], [-7.56, 9.58, 29.32], [-10.21, 6.94, 28.15], [-8.01, 11.32, 26.86], [-7.59, 9.55, 25.53], [-10.22, 6.89, 24.21], [-8.04, 11.33, 22.96], [-7.66, 9.61, 21.71], [-8.86, 8.27, 31.51], [-8.44, 6.5, 29.32], [-7.13, 7.81, 28.15], [-8.89, 8.25, 26.86], [-8.46, 6.48, 25.54], [-7.17, 7.78, 24.21], [-8.89, 8.2, 22.91], [-8.44, 6.38, 21.71], [-2.28, 1.68, 31.51], [2.1, 3.87, 29.32], [-0.54, 1.23, 28.15], [-2.3, 1.66, 26.86], [2.07, 3.84, 25.54], [-0.59, 1.19, 24.23], [-2.35, 1.62, 22.91], [2.02, 3.83, 21.68], [0.8, 2.56, 31.51], [-10.64, 8.7, 29.32], [-9.33, 10.01, 28.15], [0.77, 2.54, 26.86], [-10.66, 8.67, 25.53], [-9.34, 10.0, 24.21], [0.73, 2.5, 22.9], [-10.63, 8.63, 21.8], [-4.47, 3.88, 31.51], [-0.1, 6.06, 29.32], [-2.74, 3.42, 28.15], [-4.5, 3.86, 26.86], [-0.12, 6.04, 25.54], [-2.77, 3.38, 24.23], [-4.49, 3.83, 22.96], [-0.13, 5.99, 21.68], [-1.4, 4.76, 31.51], [-0.98, 2.99, 29.32], [0.33, 4.3, 28.15], [-1.43, 4.74, 26.86], [-0.99, 2.97, 25.55], [0.31, 4.27, 24.22], [-1.46, 4.7, 22.9], [-1.02, 2.95, 21.79], [-6.67, 6.07, 31.51], [-6.25, 4.31, 29.32], [-4.94, 5.62, 28.15], [-6.7, 6.05, 26.86], [-6.27, 4.28, 25.53], [-4.98, 5.6, 24.21], [-6.72, 5.99, 22.89], [-6.21, 4.21, 21.71], [-3.59, 6.95, 31.51], [-3.17, 5.19, 29.32], [-1.86, 6.5, 28.15], [-3.62, 6.93, 26.86], [-3.2, 5.16, 25.53], [-1.87, 6.49, 24.21], [-3.67, 6.94, 22.91], [-3.24, 5.19, 21.8]], "relaxed_positions_A": [[-5.93, 7.9, 6.89], [-7.9, 9.88, 7.98], [-5.93, 7.9, 9.18], [-5.93, 9.88, 10.42], [-7.91, 7.9, 11.62], [-5.93, 9.88, 12.73], [-7.91, 9.88, 13.99], [-5.92, 7.91, 15.17], [-7.91, 9.87, 16.34], [-7.92, 7.91, 17.57], [-5.95, 9.9, 18.66], [-7.8, 7.91, 19.87], [-1.97, 3.95, 6.89], [-3.95, 5.93, 7.98], [-1.97, 3.95, 9.18], [-1.97, 5.93, 10.42], [-3.95, 3.95, 11.62], [-1.98, 5.93, 12.73], [-3.95, 5.93, 13.99], [-1.98, 3.95, 15.17], [-3.96, 5.92, 16.34], [-3.96, 3.95, 17.56], [-2.01, 5.92, 18.69], [-4.08, 3.9, 19.87], [-1.97, 7.9, 6.89], [-7.9, 5.93, 7.98], [-1.97, 7.9, 9.18], [-5.93, 5.93, 10.42], [-3.95, 7.9, 11.62], [-5.93, 5.93, 12.73], [-7.91, 5.93, 13.99], [-5.94, 3.95, 15.17], [-7.9, 5.95, 16.34], [-3.96, 7.91, 17.54], [-5.93, 5.93, 18.66], [-3.97, 8.05, 19.84], [-9.88, 7.9, 6.89], [0.0, 1.97, 7.98], [-9.88, 7.9, 9.18], [-9.88, 9.88, 10.42], [-7.91, 11.86, 11.62], [1.98, 1.98, 12.73], [0.0, 1.98, 13.99], [-9.89, 7.9, 15.17], [-0.01, 1.99, 16.34], [3.93, 3.95, 17.55], [-9.9, 9.86, 18.68], [-7.97, 11.74, 19.86], [1.98, 3.95, 6.89], [0.0, 5.93, 7.98], [1.98, 3.95, 9.18], [-1.97, 1.97, 10.42], [0.0, 3.95, 11.62], [-1.98, 1.98, 12.73], [0.0, 5.93, 13.99], [1.97, 3.95, 15.17], [-0.01, 5.93, 16.35], [-0.03, 3.95, 17.57], [-1.99, 1.98, 18.69], [0.08, 4.06, 19.88], [-5.79, 9.15, 31.57], [-5.37, 7.39, 29.38], [-4.05, 8.7, 28.21], [-5.81, 9.13, 26.92], [-5.38, 7.36, 25.6], [-4.07, 8.66, 24.26], [-5.86, 9.11, 22.97], [-5.46, 7.39, 21.8], [-7.98, 11.35, 31.57], [-7.56, 9.58, 29.38], [-10.2, 6.94, 28.21], [-8.01, 11.33, 26.92], [-7.58, 9.56, 25.6], [-10.21, 6.89, 24.27], [-8.04, 11.33, 23.01], [-7.63, 9.6, 21.79], [-8.86, 8.27, 31.57], [-8.44, 6.51, 29.38], [-7.13, 7.82, 28.21], [-8.89, 8.25, 26.92], [-8.46, 6.49, 25.6], [-7.16, 7.8, 24.26], [-8.89, 8.21, 22.99], [-8.43, 6.4, 21.81], [-2.27, 1.69, 31.57], [2.1, 3.87, 29.38], [-0.54, 1.23, 28.21], [-2.3, 1.66, 26.92], [2.08, 3.85, 25.6], [-0.57, 1.2, 24.27], [-2.33, 1.64, 22.98], [2.04, 3.85, 21.77], [0.8, 2.56, 31.57], [-10.64, 8.7, 29.38], [-9.32, 10.01, 28.21], [0.77, 2.54, 26.92], [-10.65, 8.68, 25.6], [-9.34, 10.01, 24.25], [0.75, 2.51, 22.97], [-10.63, 8.64, 21.85], [-4.47, 3.88, 31.57], [-0.1, 6.07, 29.38], [-2.74, 3.42, 28.21], [-4.5, 3.86, 26.92], [-0.12, 6.05, 25.6], [-2.77, 3.39, 24.28], [-4.5, 3.83, 23.01], [-0.11, 6.01, 21.77], [-1.4, 4.76, 31.57], [-0.97, 2.99, 29.38], [0.34, 4.3, 28.21], [-1.42, 4.74, 26.92], [-0.99, 2.98, 25.61], [0.32, 4.29, 24.27], [-1.45, 4.71, 22.98], [-1.0, 2.96, 21.86], [-6.67, 6.08, 31.57], [-6.24, 4.31, 29.38], [-4.93, 5.62, 28.21], [-6.69, 6.06, 26.92], [-6.27, 4.29, 25.6], [-4.98, 5.61, 24.26], [-6.71, 6.01, 22.96], [-6.22, 4.24, 21.78], [-3.59, 6.96, 31.57], [-3.17, 5.19, 29.38], [-1.86, 6.5, 28.21], [-3.62, 6.93, 26.92], [-3.19, 5.17, 25.6], [-1.86, 6.48, 24.25], [-3.66, 6.93, 22.98], [-3.22, 5.18, 21.86]], "largest_force_eV_per_A": 0.06}, "run_times": ["structure search with the learned potential PET-MAD and D3 (132 atoms): 147 s on 16 vCPUs (AMD EPYC).", "r²SCAN+rVV10 relaxation of a slab in our DFT code, 3 runs (60 to 132 atoms): 61 to 323 s each on 16 vCPUs (AMD EPYC).", "r²SCAN+rVV10 single point of a slab in our DFT code, 3 runs (60 to 132 atoms): 26 to 111 s each on 16 vCPUs (AMD EPYC)."]}